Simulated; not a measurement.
{"formula": "Sr2ZnS3", "space_group": "Pnma", "property": "point defect", "of": {"defect": "Li on Sr's site", "site": ["Sr", "4c", 0.2424, 0.25, 0.9579]}, "method": {"name": "HSE06 supercell at one k-point, with the atoms held where r²SCAN left them after a search in PBEsol, and corrected for its size", "program": "VASP 6.6.1, with our DFT code for the band gap and the permittivities, and pydefect 0.10.1 for the correction", "known_error": "Only two deep acceptors' levels were checked, which were 0.06 and 0.13 eV deeper than measured; it binds localised holes less deeply than our study in r²SCAN, by up to 2 eV in the widest gaps."}, "notes": ["This Li has no valence electron left to give once the defect's charge is −1, so at +1 the further holes are on the host's atoms. Only the nearest neighbours are listed, so longer bonds may be left out.", "The remaining notes are on the crystal's structure and ground state.", "The gap in r²SCAN is typically 20 to 30% too narrow, by our tests."], "caution": "Some of these results are doubtful; see the notes after them.", "structure": {"cell": {"a": 8.481, "b": 4.072, "c": 16.438}, "sites": [["Sr", "4c", 0.0804, 0.25, 0.2149], ["Sr", "4c", 0.2424, 0.25, 0.9579], ["Zn", "4c", 0.128, 0.25, 0.6338], ["S", "4c", 0.0061, 0.25, 0.4006], ["S", "4c", 0.1812, 0.25, 0.7737], ["S", "4c", 0.3737, 0.25, 0.5719]], "relaxed_in": "r²SCAN", "starting_structure": "a calculated one from the Materials Project"}, "values": {"host_band_gap_eV": 3.38, "stable_charges": [1, -1], "further_charges_may_be_stable": true, "transition_levels": [{"charges": "+1/-1", "above_valence_band_eV": 0.57, "below_conduction_band_eV": 2.81}]}, "ground_state": {"method": "r²SCAN", "program": "our DFT code", "energy_above_hull_meV_per_atom": 36, "magnetic_order": "none"}, "notes_on_the_results": {"notes": ["Charges from +3 to −1 were calculated, in a supercell of 96 atoms whose images lie 11.8 Å apart. There, at one mean-value k-point, away from Γ, VASP relaxed 18 defect structures with PBEsol, and then, with r²SCAN, the best at each charge that the defect held. A relaxation stops, often at its first step in the second functional, once it is predicted to gain under 4 meV more in the first or 8 meV in the second, and that gain is counted. One that runs out of steps may have up to 50 meV left. The size correction (after Kumagai and Oba) uses a static permittivity of 11.5 to 12.2 by axis. Of two sites it is on the one that is lowest at a charge of −1, by 0.27 eV in PBEsol. Its other charges were started only there, and on another site its levels may differ.", "VASP then ran HSE06 on four of the defect's structures and on the perfect cell, with the atoms held. Those are the states that were stable in r²SCAN or might become so, and the hybrid hasn't tested any other charge. The valence-band top is the perfect cell's highest level, moved by r²SCAN's step from its k-point to the true top, and the gap of 3.4 eV is HSE06's by our DFT code.", "A charge of +2 isn't counted, since in r²SCAN the last carrier at +2 lies on the host, and is repelled by the defect.", "As the Fermi level rises through the gap, the defect's charge seems to go from +2 to +1, then −1. (+2/+1) isn't settled, and came out 0.16 eV above the valence-band top and 3.21 eV below the conduction-band bottom. (+1/−1) lies 0.57 eV above the valence-band top and 2.81 eV below the conduction-band bottom. It takes more than one electron at once (negative U), and there the charge 0 lies 0.37 eV higher.", "Counting from the valence-band top, the study from r²SCAN's energies, in the same gap, has (+2/+1) at 0.27 eV; (+1/0) at 0.47 eV; (0/−1) at 0.53 eV. That study's energy at a charge of 0 isn't plain r²SCAN's, whose self-interaction tends to spread a carrier. The trapped hole's energy is taken from its orbital, as calculated in the same structure without that carrier. Not all of that study's levels are settled.", "At a charge of −1, it has 3 S at 2.47 to 2.60 Å, where Sr had 7 S at 2.94 to 3.23 Å (of which 4 S are now 3.38 to 3.98 Å away), and lies 0.9 Å off the site. At a charge of +1, it has 4 S at 2.49 to 2.77 Å and 1 Zn at 2.99 Å, where Sr had 7 S at 2.94 to 3.23 Å (of which 3 S are now 3.42 to 3.76 Å away), and lies 0.8 Å off the site, and one S atom has moved 1.4 Å towards the defect's site, and two S have formed a bond of 2.13 Å. At a charge of +2, with one unpaired electron and 85% of the atoms' spin on two S, it has 5 S at 2.53 to 3.08 Å, where Sr had 7 S at 2.94 to 3.23 Å (of which 2 S are now 3.51 to 3.85 Å away), and lies 0.8 Å off the site, and one S atom has moved 1.8 Å off its site, and two S have formed a bond of 2.06 Å.", "With self-interaction taken out, the study in r²SCAN traps a hole 0.53 eV from the valence-band top, at a charge of 0. Methods can differ by half an eV or more on such a carrier, even on one structure.", "That near the valence-band top, and at so high a charge, (+2/+1) may not lie in the gap at all, given the error of the correction for the cell's size.", "HSE06 often makes so wide a gap too narrow, by a few tenths of an eV or, in the widest, by over 2 eV, so levels may lie further from one edge or both than is given, and one just inside the true gap may be missed."]}, "run_times": {"this_property": ["Our DFT code, r²SCAN single point (24 atoms, 16 k-points): 11 s on 4 vCPUs (AMD EPYC 9R45).", "Our DFT code, HSE06 single point (24 atoms, 24 k-points): 1.8 min on 32 vCPUs (AMD EPYC).", "Our DFT code, r²SCAN single point with band energies (24 atoms, 32 k-points, bands at 4 k-points): 33 s on 4 vCPUs (AMD EPYC).", "Our DFT code, r²SCAN DFPT Γ-point phonons, permittivity and Born charges with their ground state (24 atoms, 30 k-points, further k-points of its own for the field's response): 2.3 min on 16 vCPUs (AMD EPYC).", "pydefect, finite-size charge corrections, 34 runs: 2 to 6 s each on 4 vCPUs, summing to 1.8 min.", "Its runs, timed or not, include those on the perfect crystal, and the semilocal search for the defect's structures."]}}